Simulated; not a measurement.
{"formula": "Cu3VTe4", "space_group": "P-43m", "property": "infrared spectrum", "method": {"name": "r²SCAN+rVV10, from the harmonic vibrations at Γ and the Born charges, with the response to a field in r²SCAN", "program": "dft", "known_error": "In our tests of r²SCAN on 200 measured infrared and Raman lines of 41 crystals, half of the frequencies were within 1.6% and nine in ten within 7%, soft ones worst, but no intensity was compared with a measurement."}, "notes": ["By symmetry, the optical modes are A1 + E, seen in Raman spectra alone; 4T2, seen in both Raman and infrared spectra; and 2T1, seen in neither.", "Only a few kinds of bond are examined in naming a mode's motion, so it may also stretch others.", "The lines are at their harmonic, transverse frequencies. Stability away from Γ wasn't calculated. Intensities are areas, averaged over directions and for a mole of the formula as it's written. A relative one has the largest as 100, and is null where symmetry forbids the line. Only the main shares of the kinetic energy are given.", "The values leave out spin–orbit coupling.", "The remaining notes are on the crystal's structure and ground state.", "r²SCAN+rVV10 puts Cu's and Ag's filled d levels too high, so such a compound's gap is typically 0.6 to 1.1 eV too narrow, and can close."], "structure": {"cell": {"a": 5.846}, "sites": [["Cu", "3c", 0, 0.5, 0.5], ["V", "1b", 0.5, 0.5, 0.5], ["Te", "4e", 0.2467, 0.2467, 0.2467]], "relaxed_in": "r²SCAN+rVV10", "starting_structure": "a calculated one from the Materials Project"}, "values": {"infrared_active_lines": 4, "strongest_line_cm-1": 98, "its_intensity_km_per_mol": 80.3, "total_intensity_km_per_mol": 139, "highest_polar_longitudinal_frequency_cm-1": 295, "lines": [{"frequency_cm-1": 64, "symmetry": "T1", "relative_intensity": null, "raman_active": false, "kinetic_energy": "Te 62%, Cu 38%"}, {"frequency_cm-1": 98, "symmetry": "T2", "relative_intensity": 100, "raman_active": true, "kinetic_energy": "Te 73%, Cu 22%"}, {"frequency_cm-1": 147, "symmetry": "E", "relative_intensity": null, "raman_active": true, "kinetic_energy": "Te 100%"}, {"frequency_cm-1": 165, "symmetry": "T2", "relative_intensity": 2, "raman_active": true, "kinetic_energy": "Cu 81%", "motion": "stretches Cu–Te"}, {"frequency_cm-1": 166, "symmetry": "A1", "relative_intensity": null, "raman_active": true, "kinetic_energy": "Te 100%"}, {"frequency_cm-1": 188, "symmetry": "T1", "relative_intensity": null, "raman_active": false, "kinetic_energy": "Cu 62%, Te 38%", "motion": "stretches Cu–Te"}, {"frequency_cm-1": 191, "symmetry": "T2", "relative_intensity": 0, "raman_active": true, "kinetic_energy": "Cu 68%, Te 32%", "motion": "stretches Cu–Te"}, {"frequency_cm-1": 294, "symmetry": "T2", "relative_intensity": 70, "raman_active": true, "kinetic_energy": "V 79%, Te 17%", "motion": "stretches V–Te"}]}, "ground_state": {"method": "r²SCAN+rVV10", "program": "dft", "energy_above_hull_meV_per_atom": 0, "magnetic_order": "none"}, "notes_on_the_results": {"notes": ["The Born charges, as means over directions and each element's atoms, are 0.17 for Cu, 0.58 for V and −0.28 for Te. A line's dipole needn't follow from the mean Born charges, since their principal values run from −1.80 to 0.49 for Te. A flat surface's strongest phonon polariton, at which the permittivity is −1, lies at 101 cm⁻¹."]}, "run_times": {"this_property": ["r²SCAN+rVV10 finite-difference Γ-point phonons with their ground state (8 atoms, 108 k-points): 79 s on 4 vCPUs (Intel Xeon 6975P-C).", "r²SCAN DFPT permittivity and Born charges with their ground state (8 atoms, 108 k-points, further k-points of its own for the field's response): 46 s on 4 vCPUs (Intel Xeon 6975P-C).", "Together these used 8.3 vCPU-minutes."]}}